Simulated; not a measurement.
{"formula": "NiWO4", "space_group": "P2/c", "property": "the optical frequencies, with the atoms that move in each", "method": {"name": "lattice dynamics at Γ, starting from the crystal as relaxed in HSE06", "program": "our DFT code", "run_in": "HSE06", "as_run": ["Our DFT code calculated the vibrations at Γ by perturbation theory in HSE06, for the relaxed crystal, in its magnetic order. The force constants come from a coarser k-mesh than usual, on which soft polar vibrations come out too soft."], "in_general": "The harmonic frequencies at the zone centre of the primitive cell are calculated in the ground state's own method and magnetic order, for a metal or an insulator. They leave out the longitudinal shift, anharmonicity and the rest of the zone, so they can't show that a crystal is stable. Against 15 or more crystals' measurements, r²SCAN's and HSE06's highest frequency was typically 2 or 3% off, more if soft. Our DFT code gives the force constants, or VASP the forces on displaced atoms, from which our own scripts take them. The scripts impose the crystal's symmetry and the acoustic sum rule, and find the modes."}, "notes": ["Our DFT code calculated the vibrations at Γ by perturbation theory in HSE06, for the relaxed crystal, in its magnetic order. The force constants come from a coarser k-mesh than usual, on which soft polar vibrations come out too soft."], "values": {"lowest_optical_vibration_at_Γ_in_cm⁻¹": 96, "highest_vibration_at_Γ_without_the_longitudinal_shift_in_cm⁻¹": 915}, "structure": {"cell": {"a": 4.612, "b": 5.673, "c": 4.902, "beta": 90}, "sites": [["Ni", "2e", 0, 0.1591, 0.25], ["W", "2f", 0.5, 0.6797, 0.25], ["O", "4g", 0.2428, 0.1244, 0.598], ["O", "4g", 0.2824, 0.392, 0.0674]], "relaxed_in": "HSE06", "starting_structure": "a measured one from the Crystallography Open Database"}, "notes_on_the_results": {"notes": ["Optical vibrations at Γ in cm⁻¹, each with the element that has the largest share of its kinetic energy: 96 (87% W), 152 (64% W), 172 (56% Ni), 183 (48% Ni), 202 (62% Ni), 214 (64% Ni), 217 (71% O), 218 (79% Ni), 221 (69% Ni), 263 (75% O), 282 (85% O), 289 (40% Ni), 302 (71% O), 314 (97% O), 331 (93% O), 339 (88% O), 353 (96% O), 367 (98% O), 379 (91% O), 428 (98% O), 448 (100% O), 455 (97% O), 513 (96% O), 515 (99% O), 556 (99% O), 557 (89% O), 669 (97% O), 675 (96% O), 709 (96% O), 748 (90% O), 776 (92% O), 882 (99% O), 915 (97% O). In a polar crystal these are the transverse frequencies.", "Each element's frequency in cm⁻¹, if one of its atoms moved in every primitive cell, all in step, with the other atoms held, as a root mean square over sites and directions: Ni 214, W 253 and O 526. The root mean square of all the frequencies at Γ, with the three acoustic ones as zero, is 450 cm⁻¹."]}, "run_times": {"this_calculation": ["Our DFT code, HSE06 DFPT Γ-point phonons with their ground state (24 atoms, 18 k-points, spin-polarised): 91 min on 32 vCPUs (Intel Xeon)."]}}